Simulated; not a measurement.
{"formula": "LaNiPH2", "space_group": "P6_3/mmc", "property": "relaxed structure and formation energy", "method": {"name": "r²SCAN", "program": "dft", "known_error": "On compounds other than oxides and halides in our tests, it missed measured formation enthalpies by 0.06 eV per atom and volumes by 1.6% on average. Its competing phases and elements may have used any of our builds. Put on one zero, their energies agreed within 0.13 meV per atom in nine of ten, but about one magnetic run in fifty ended in another state."}, "notes": ["A learned potential took the relaxation's first steps, and DFT finished it. No distortion of lower symmetry was looked for, except any that an order of spins or orbitals brings, so the crystal may be unstable against one.", "The hull is built from a list of measured and predicted phases of these elements, in the same method. Most of those were relaxed by a learned potential and then loosely by DFT, which in a few left the potential's cell as it was.", "In our tests the cohesive energies of 22 transition metals missed by 0.4 eV per atom on average, and a compound carries its elements' errors in proportion.", "The states at the Fermi level are averaged over about 0.1 eV.", "The formation energy leaves out zero-point energy, which matters with so much hydrogen.", "Our list of phases has no other structure of this formula, so none was compared."], "values": {"formation_energy_eV_per_atom": -0.884, "energy_above_hull_meV_per_atom": 0, "cohesive_energy_eV_per_atom": 4.21, "band_gap_eV": 0.0, "states_at_fermi_level_per_eV_per_atom": 0.16, "unenhanced_sommerfeld_coefficient_mJ_per_K2_per_mol_of_atoms": 0.38, "density_g_per_cm3": 6.2, "volume_Å3_per_atom": 12.36, "magnetic_order": "none", "dimensions_of_bonding": 3, "is_polar": false, "nearest_neighbours_Å": {"Ni–H": 1.55, "Ni–P": 2.36, "La–H": 2.43}, "neighbours": {"La": "6 H at 2.43 Å, 6 Ni at 3.18 Å and 6 P at 3.18 Å [distorted LaH₆P₆ icosahedron]", "Ni": "2 H at 1.55 Å (180° apart), 3 P at 2.36 Å and 6 La at 3.18 Å [NiH₂P₃ trigonal bipyramid]", "P": "3 Ni at 2.36 Å and 6 La at 3.18 Å", "H": "1 Ni at 1.55 Å and 3 La at 2.43 Å"}, "lowest_mixture_of_other_formulas": [{"formula": "LaNi2H6", "space_group": "P6/mmm", "share_of_atoms": 0.4, "formation_energy_eV_per_atom": -0.463, "structure_is_from": "Alexandria"}, {"formula": "LaP", "space_group": "Fm-3m", "share_of_atoms": 0.267, "formation_energy_eV_per_atom": -1.823, "structure_is_from": "the Materials Project"}, {"formula": "LaNi5P3", "space_group": "Cmcm", "share_of_atoms": 0.2, "formation_energy_eV_per_atom": -0.864, "structure_is_from": "the Materials Project"}, {"formula": "H2", "share_of_atoms": 0.133}], "energy_above_that_mixture_meV_per_atom": -40}, "structure": {"cell": {"a": 4.084, "c": 8.555}, "sites": [["La", "2a", 0, 0, 0], ["Ni", "2c", "1/3", "2/3", 0.25], ["P", "2d", "1/3", "2/3", 0.75], ["H", "4f", "1/3", "2/3", 0.0693]], "relaxed_in": "r²SCAN", "before_relaxation": {"source": "a calculated one, made by putting other elements into a structure from the Materials Project or the Crystallography Open Database and relaxing it with the learned potential PET-OMat", "space_group": "P6_3/mmc", "cell": {"a": 4.083, "c": 8.586}, "sites": [["La", "2a", 0, 0, 0], ["Ni", "2c", "1/3", "2/3", 0.25], ["P", "2d", "1/3", "2/3", 0.75], ["H", "4f", "1/3", "2/3", 0.0684]]}}, "notes_on_the_results": {"notes": ["Through its 6 P and 6 H, La shares faces with 8 La and 6 Ni, and corners with 12 La and 6 Ni. Through its 3 P and 2 H, Ni shares faces with 6 La, and corners with 6 La and 6 Ni (Ni–P–Ni 120°).", "The formation energy is relative to double hcp La, ferromagnetic fcc Ni, black P (measured enthalpies usually start from red P or else from white P, which lies higher) and H₂ molecules.", "The relaxed crystal is itself among the listed phases, one from our own calculations.", "No lower state came from starting with parallel spins.", "Its electrons could fill whole bands, but these overlap the next by at least 0.71 eV."]}, "run_times": {"relaxation_and_ground_state": ["r²SCAN single point, 5 runs (10 atoms): from 8 s (324 k-points, light settings) to 14 s (864 k-points) on 4 vCPUs (Intel Xeon), summing to 56 s.", "r²SCAN relaxation (10 atoms, 405 k-points, 6 steps): 16 s on 4 vCPUs (Intel Xeon).", "r²SCAN single point with band energies (10 atoms, 500 k-points, bands at 158 k-points): 9 s on 16 vCPUs (Intel Xeon).", "Together these used 7.2 vCPU-minutes."]}}